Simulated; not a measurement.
{"formula": "Mn2VO4(OH)", "space_group": "Pnma", "property": "a calculation that gave no result", "of": {"calculation": "magnetocrystalline anisotropy", "settings": {"functional": "r2SCAN", "self-consistent": false}}, "method": {"name": "magnetocrystalline anisotropy, for the crystal as relaxed in r²SCAN+U (U = 1.7 eV on Mn and 1 eV on V)", "program": "dft"}, "notes": ["The remaining notes are on the crystal's structure and ground state.", "In our tests on oxides of divalent Mn or Ni, the gap in r²SCAN with a U was mostly too narrow, by up to 1.8 eV.", "r²SCAN+U can choose the wrong magnetic order, or give one to a crystal that really has none."], "caution": "The crystal's structure or ground state is in some doubt; see the notes after the results.", "structure": {"cell": {"a": 14.906, "b": 6.094, "c": 9.159}, "sites": [["Mn", "4c", 0.0716, 0.25, 0.0806], ["Mn", "4c", 0.2872, 0.25, 0.1574], ["Mn", "8d", 0.1381, 0.5031, 0.3743], ["V", "4c", 0.0753, 0.25, 0.6861], ["V", "4c", 0.335, 0.25, 0.5257], ["O", "4c", 0.0535, 0.25, 0.3083], ["O", "4c", 0.0994, 0.25, 0.8665], ["O", "4c", 0.253, 0.25, 0.3852], ["O", "4c", 0.2744, 0.25, 0.9259], ["O", "4c", 0.4351, 0.25, 0.4464], ["O", "4c", 0.4615, 0.25, 0.8434], ["O", "8d", 0.1213, 0.0159, 0.609], ["O", "8d", 0.1712, 0.512, 0.1332], ["H", "4c", 0.2124, 0.25, 0.8907], ["H", "4c", 0.4924, 0.25, 0.1564]], "relaxed_in": "r²SCAN+U (U = 1.7 eV on Mn and 1 eV on V)", "starting_structure": "a measured one from the Crystallography Open Database"}, "ground_state": {"method": "r²SCAN+U", "program": "dft", "energy_above_hull_meV_per_atom": 2, "magnetic_order": "ferrimagnetic"}, "notes_on_the_results": {"notes": ["The anisotropy is not settled, since the spins' response to spin–orbit coupling comes out unstable. An unstable response may be the method's fault, or the calculated collinear order may be no minimum.", "The remaining notes are on the crystal's structure and ground state.", "In its magnetic order, a distortion shifts atoms by up to 0.01 Å, which is averaged out in the structure that is given."]}, "run_times": {"this_calculation": ["r²SCAN single point with force-theorem magnetic anisotropy, stopped by an error, 3 runs (72 atoms, 18 k-points, spin-polarised): 12 to 27 min each on 16 vCPUs (Intel Xeon), summing to 63 min."]}}